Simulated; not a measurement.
{"formula": "Ca5In6", "space_group": "Immm", "property": "plasma frequency and Fermi velocity", "method": {"name": "r²SCAN", "program": "The DFT code and BoltzTraP2 26.3.1", "known_error": "In our tests on 28 metals, its plasma frequencies missed the measured ones by 13% in the median and were mostly too high, most of all in the magnets Fe and FeSn, at 1.7 and 2.6 times the measured."}, "notes": ["BoltzTraP2 interpolated the bands from 766 irreducible k-points. The sums over the Fermi surface are at 300 K, without spin–orbit coupling. The plasma frequency is Drude's, unscreened. All electrons are taken to have one mean free path λ, which isn't calculated. Correlations that make electrons heavier are left out."], "structure": {"cell": {"a": 5.363, "b": 7.478, "c": 15.726}, "sites": [["Ca", "2a", 0, 0, 0], ["Ca", "4i", 0, 0, 0.3105], ["Ca", "4j", 0.5, 0, 0.1576], ["In", "4h", 0, 0.1991, 0.5], ["In", "8l", 0, 0.2916, 0.1469]], "relaxed_in": "r²SCAN", "starting_structure": "a calculated one from the Alexandria database"}, "values": {"plasma_frequency_eV": 4.69, "rms_fermi_velocity_1e5_m_per_s": 7.69, "resistivity_times_mean_free_path_1e-16_ohm_m2": 18.6, "lowest_plasma_frequency_eV": 2.75, "highest_plasma_frequency_eV": 5.41, "resistivity_times_mean_free_path_along_best_axis_1e-16_ohm_m2": 14.4, "resistivity_times_mean_free_path_along_worst_axis_1e-16_ohm_m2": 43.0}, "ground_state": {"method": "r²SCAN", "program": "dft", "energy_above_hull_meV_per_atom": 108, "magnetic_order": "none"}, "notes_on_the_results": {"notes": ["The plasma frequency is 5.41 eV along a, 5.39 along c and 2.75 along b, with a root mean square of 4.69. On their own k-mesh, these sums have 0.41 states per eV and atom at the Fermi level.", "The resistivity times λ is 14.4 × 10⁻¹⁶ Ω m² along a, 14.5 along c and 43.0 along b, with a harmonic mean of 18.6."]}, "run_times": {"this_property": ["r²SCAN single point with band energies, 7 runs (11 atoms, 144 k-points): from 11 s (bands at 308 k-points) to 54 s (bands at 766 k-points) on 16 vCPUs, summing to 3.1 min.", "BoltzTraP2, band interpolation and Boltzmann transport, 4 runs (11 atoms, 6 bands): from 7 s (50 irreducible k-points) to 11 s (766 irreducible k-points) on 4 vCPUs (AMD EPYC), summing to 33 s.", "Together these used 52 vCPU-minutes."]}}